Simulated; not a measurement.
{"formula": "Mg2RuH4", "space_group": "Cmcm", "property": "infrared spectrum", "method": {"name": "r²SCAN, from the harmonic vibrations at Γ and the Born charges", "program": "dft", "known_error": "In our tests of r²SCAN on 200 measured infrared and Raman lines of 41 crystals, half of the frequencies were within 1.6% and nine in ten within 7%, soft ones worst, but no intensity was compared with a measurement."}, "notes": ["By symmetry, the optical modes are 7Ag + 6B1g + 3B2g + 5B3g, seen in Raman spectra alone; 4B1u + 6B2u + 5B3u, seen in infrared spectra alone; and 3Au, seen in neither.", "Only a few kinds of bond are examined in naming a mode's motion, so it may also stretch others.", "The lines are at their harmonic, transverse frequencies. Stability away from Γ wasn't calculated. Intensities are areas, averaged over directions and for a mole of the formula as it's written. A relative one has the largest as 100, and is null where symmetry forbids the line. Brackets give the direction of the field that is absorbed. Only the main shares of the kinetic energy are given.", "The remaining notes are on the crystal's structure and ground state.", "The gap in r²SCAN is typically 20 to 30% too narrow, by our tests."], "caution": "Some of these results are doubtful; see the notes after them.", "values": {"infrared_active_lines": 15, "strongest_line_cm-1": 1678, "its_intensity_km_per_mol": 934, "total_intensity_km_per_mol": 4363, "highest_polar_longitudinal_frequency_cm-1": 1909, "lines": [{"frequency_cm-1": 141, "symmetry": "B1g", "relative_intensity": null, "raman_active": true, "kinetic_energy": "Mg 97%"}, {"frequency_cm-1": 172, "symmetry": "B3g", "relative_intensity": null, "raman_active": true, "kinetic_energy": "Ru 86%", "motion": "shifts RuH₄ groups"}, {"frequency_cm-1": 184, "symmetry": "Ag", "relative_intensity": null, "raman_active": true, "kinetic_energy": "Ru 80%, Mg 17%", "motion": "shifts RuH₄ groups"}, {"frequency_cm-1": 187, "symmetry": "Au", "relative_intensity": null, "raman_active": false, "kinetic_energy": "Mg 100%"}, {"frequency_cm-1": 194, "symmetry": "B1u (∥ c)", "relative_intensity": 57, "raman_active": false, "kinetic_energy": "Mg 68%, Ru 31%"}, {"frequency_cm-1": 194, "symmetry": "B1g", "relative_intensity": null, "raman_active": true, "kinetic_energy": "Ru 93%", "motion": "shifts RuH₄ groups"}, {"frequency_cm-1": 207, "symmetry": "B3u (∥ a)", "relative_intensity": 21, "raman_active": false, "kinetic_energy": "Mg 75%, Ru 25%"}, {"frequency_cm-1": 233, "symmetry": "B2g", "relative_intensity": null, "raman_active": true, "kinetic_energy": "Mg 98%"}, {"frequency_cm-1": 235, "symmetry": "Ag", "relative_intensity": null, "raman_active": true, "kinetic_energy": "Mg 92%"}, {"frequency_cm-1": 253, "symmetry": "B2u (∥ b)", "relative_intensity": 21, "raman_active": false, "kinetic_energy": "Mg 73%, Ru 27%"}, {"frequency_cm-1": 276, "symmetry": "B3g", "relative_intensity": null, "raman_active": true, "kinetic_energy": "Mg 91%"}, {"frequency_cm-1": 289, "symmetry": "B3u (∥ a)", "relative_intensity": 26, "raman_active": false, "kinetic_energy": "Mg 92%"}, {"frequency_cm-1": 301, "symmetry": "B1g", "relative_intensity": null, "raman_active": true, "kinetic_energy": "Mg 99%"}, {"frequency_cm-1": 314, "symmetry": "B2u (∥ b)", "relative_intensity": 29, "raman_active": false, "kinetic_energy": "Mg 94%"}, {"frequency_cm-1": 321, "symmetry": "Ag", "relative_intensity": null, "raman_active": true, "kinetic_energy": "Mg 89%"}, {"frequency_cm-1": 356, "symmetry": "B2g", "relative_intensity": null, "raman_active": true, "kinetic_energy": "H 99%", "motion": "turns RuH₄ groups"}, {"frequency_cm-1": 464, "symmetry": "Au", "relative_intensity": null, "raman_active": false, "kinetic_energy": "H 100%", "motion": "turns RuH₄ groups"}, {"frequency_cm-1": 480, "symmetry": "B1u (∥ c)", "relative_intensity": 2, "raman_active": false, "kinetic_energy": "H 100%", "motion": "turns RuH₄ groups"}, {"frequency_cm-1": 553, "symmetry": "B3g", "relative_intensity": null, "raman_active": true, "kinetic_energy": "H 98%", "motion": "turns RuH₄ groups"}, {"frequency_cm-1": 622, "symmetry": "B1g", "relative_intensity": null, "raman_active": true, "kinetic_energy": "H 98%", "motion": "turns RuH₄ groups"}, {"frequency_cm-1": 633, "symmetry": "B3g", "relative_intensity": null, "raman_active": true, "kinetic_energy": "H 96%", "motion": "bends RuH₄ groups"}, {"frequency_cm-1": 657, "symmetry": "B1u (∥ c)", "relative_intensity": 22, "raman_active": false, "kinetic_energy": "H 98%", "motion": "bends RuH₄ groups"}, {"frequency_cm-1": 665, "symmetry": "B3u (∥ a)", "relative_intensity": 0, "raman_active": false, "kinetic_energy": "H 98%", "motion": "turns RuH₄ groups"}, {"frequency_cm-1": 705, "symmetry": "Au", "relative_intensity": null, "raman_active": false, "kinetic_energy": "H 100%", "motion": "bends RuH₄ groups"}, {"frequency_cm-1": 718, "symmetry": "B2g", "relative_intensity": null, "raman_active": true, "kinetic_energy": "H 100%", "motion": "bends RuH₄ groups"}, {"frequency_cm-1": 777, "symmetry": "B2u (∥ b)", "relative_intensity": 3, "raman_active": false, "kinetic_energy": "H 99%", "motion": "bends RuH₄ groups"}, {"frequency_cm-1": 789, "symmetry": "Ag", "relative_intensity": null, "raman_active": true, "kinetic_energy": "H 99%", "motion": "bends RuH₄ groups"}, {"frequency_cm-1": 898, "symmetry": "B3u (∥ a)", "relative_intensity": 0, "raman_active": false, "kinetic_energy": "H 100%", "motion": "bends RuH₄ groups"}, {"frequency_cm-1": 926, "symmetry": "B1g", "relative_intensity": null, "raman_active": true, "kinetic_energy": "H 100%", "motion": "bends RuH₄ groups"}, {"frequency_cm-1": 1002, "symmetry": "Ag", "relative_intensity": null, "raman_active": true, "kinetic_energy": "H 98%", "motion": "bends RuH₄ groups"}, {"frequency_cm-1": 1017, "symmetry": "B2u (∥ b)", "relative_intensity": 2, "raman_active": false, "kinetic_energy": "H 98%", "motion": "bends RuH₄ groups"}, {"frequency_cm-1": 1669, "symmetry": "B1g", "relative_intensity": null, "raman_active": true, "kinetic_energy": "H 98%", "motion": "stretches Ru–H antisymmetrically"}, {"frequency_cm-1": 1678, "symmetry": "B3u (∥ a)", "relative_intensity": 100, "raman_active": false, "kinetic_energy": "H 98%", "motion": "stretches Ru–H antisymmetrically"}, {"frequency_cm-1": 1813, "symmetry": "B1u (∥ c)", "relative_intensity": 98, "raman_active": false, "kinetic_energy": "H 99%", "motion": "stretches Ru–H antisymmetrically"}, {"frequency_cm-1": 1817, "symmetry": "B2u (∥ b)", "relative_intensity": 76, "raman_active": false, "kinetic_energy": "H 99%", "motion": "stretches Ru–H symmetrically"}, {"frequency_cm-1": 1827, "symmetry": "B3g", "relative_intensity": null, "raman_active": true, "kinetic_energy": "H 99%", "motion": "stretches Ru–H antisymmetrically"}, {"frequency_cm-1": 1827, "symmetry": "Ag", "relative_intensity": null, "raman_active": true, "kinetic_energy": "H 99%", "motion": "stretches Ru–H antisymmetrically"}, {"frequency_cm-1": 1905, "symmetry": "B2u (∥ b)", "relative_intensity": 9, "raman_active": false, "kinetic_energy": "H 100%", "motion": "stretches Ru–H antisymmetrically"}, {"frequency_cm-1": 1905, "symmetry": "Ag", "relative_intensity": null, "raman_active": true, "kinetic_energy": "H 100%", "motion": "stretches Ru–H symmetrically"}]}, "structure": {"cell": {"a": 6.973, "b": 8.359, "c": 4.79}, "sites": [["Mg", "8g", 0.2095, 0.1413, 0.25], ["Ru", "4c", 0, 0.8677, 0.25], ["H", "8f", 0, 0.2785, 0.5155], ["H", "8g", 0.2405, 0.8875, 0.25]], "relaxed_in": "r²SCAN", "starting_structure": "a measured one, of the deuterated compound, from the Crystallography Open Database"}, "ground_state": {"method": "r²SCAN", "program": "dft", "energy_above_hull_meV_per_atom": 0, "magnetic_order": "none"}, "notes_on_the_results": {"notes": ["The second strongest line, at 1813 cm⁻¹, is 98% as strong as the strongest, so a small error could make them change places.", "The Born charges, as means over directions and each element's atoms, are 1.93 for Mg, −3.06 for Ru and −0.20 for H. A line's dipole needn't follow from the mean Born charges, since their principal values run from 0.95 to 2.71 for Mg, from −3.97 to −2.25 for Ru and from −0.97 to 0.26 for H."]}, "run_times": {"this_property": ["r²SCAN DFPT Γ-point phonons, permittivity and Born charges with their ground state (14 atoms, 96 k-points, further k-points of its own for the field's response): 22 s on 16 vCPUs (AMD EPYC)."]}}